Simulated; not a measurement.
{"material": "amorphous Si₅₃Mg₃₉B₈ oxynitride with 27% N", "nominal_atomic_percent": {"B": 3.36, "Mg": 16.36, "N": 15.67, "O": 42.37, "Si": 22.24}, "how_its_cells_were_made": "The learned potential PET-MAD-S 1.6 cooled 6 melts of about 98 atoms (starting temperature 3900 to 4400 K) at 110 to 120 K/ps, with its pressure corrected to DFT's, to 45% of their starting temperature, and then to 300 K in a few ps. VASP, in r²SCAN+rVV10 without spin, then relaxed each glass's atoms and volume at 0 K. Springs kept the hot anions from pairing. So fast a quench leaves more disorder than a real glass has, and the composition may really crystallise or unmix.", "cell": "Number 3 of 6. One cell's values scatter about the glass's.", "atoms_in_the_cell": {"B": 3, "Mg": 16, "N": 15, "O": 42, "Si": 22}, "structure": {"method": "A learned potential's quench, last relaxed in r²SCAN+rVV10 by our DFT code.", "cubic_cell_side_angstrom": 10.44, "positions_angstrom": {"B": [[10.02, 2.11, 5.6], [1.85, 3.08, 9.63], [2.81, 8.22, 7.47]], "Mg": [[5.22, 4.43, 0.62], [7.68, 9.21, 5.39], [5.7, 9.57, 9.67], [7.85, 5.0, 1.63], [8.38, 10.31, 7.75], [0.36, 9.69, 6.39], [7.73, 3.61, 4.51], [0.46, 3.53, 2.19], [3.41, 9.53, 1.13], [0.32, 3.98, 6.81], [3.11, 8.4, 4.55], [4.73, 5.17, 3.57], [8.55, 6.96, 7.28], [0.63, 7.11, 0.99], [7.43, 5.49, 9.37], [1.32, 6.49, 8.1]], "N": [[3.07, 2.77, 8.78], [3.74, 8.59, 6.47], [0.96, 2.15, 5.85], [4.83, 8.07, 0.53], [1.82, 3.38, 0.56], [0.47, 3.22, 8.9], [10.37, 1.07, 2.77], [8.44, 9.55, 3.56], [2.75, 1.46, 3.78], [6.17, 6.62, 2.97], [6.15, 4.93, 5.05], [6.28, 7.8, 5.56], [1.45, 5.57, 2.12], [9.78, 9.11, 0.95], [7.44, 8.3, 1.21]], "O": [[1.35, 9.58, 4.44], [5.76, 1.31, 9.38], [8.36, 6.44, 4.84], [3.7, 0.1, 9.81], [3.97, 9.66, 3.18], [3.51, 5.63, 0.04], [9.89, 5.44, 7.87], [9.04, 8.77, 6.68], [6.49, 3.69, 9.79], [1.46, 8.28, 7.29], [5.26, 1.31, 2.32], [9.48, 7.1, 2.56], [1.78, 3.92, 4.03], [6.46, 5.94, 0.53], [1.71, 10.31, 1.77], [5.92, 8.32, 8.23], [4.44, 1.05, 7.32], [9.25, 3.24, 5.7], [2.26, 8.01, 0.54], [7.75, 1.79, 3.47], [3.19, 7.41, 8.61], [0.82, 5.89, 9.89], [6.53, 3.68, 2.3], [10.24, 0.57, 7.92], [3.91, 4.31, 2.07], [2.06, 4.87, 7.24], [7.47, 1.68, 0.87], [8.99, 4.66, 0.01], [4.72, 4.64, 7.53], [5.22, 1.1, 4.83], [8.4, 2.03, 8.88], [10.42, 1.17, 0.03], [9.17, 4.57, 3.12], [6.88, 0.21, 6.55], [7.2, 5.38, 7.47], [3.47, 3.13, 5.9], [3.14, 6.36, 4.21], [8.59, 7.32, 9.33], [7.74, 9.88, 9.51], [0.49, 6.09, 4.6], [6.37, 2.82, 6.56], [9.4, 0.88, 5.27]], "Si": [[0.16, 0.15, 1.23], [7.06, 2.21, 9.8], [10.21, 4.79, 9.39], [1.82, 5.56, 3.75], [5.73, 1.31, 6.36], [4.31, 0.75, 3.56], [6.69, 2.09, 2.22], [6.08, 7.3, 1.4], [8.71, 8.58, 2.26], [10.03, 1.73, 8.99], [2.25, 2.62, 4.96], [6.11, 4.48, 6.69], [4.12, 1.35, 8.89], [2.61, 4.74, 1.17], [9.52, 6.02, 3.8], [8.97, 0.67, 3.71], [3.49, 7.28, 10.23], [1.49, 0.35, 3.39], [6.66, 6.52, 4.58], [3.3, 3.86, 7.38], [5.31, 8.22, 6.8], [8.39, 8.63, 10.25]]}}, "density": {"method": "The volume that VASP's r²SCAN+rVV10 gave after the learned potential's quench.", "known_error": "It was 4% from the measured density (root mean square) in 45 oxide glasses and dense films.", "g_per_cm3": 2.8}, "thermal_conductivity": {"method": "Calculated by the harmonic theory of Allen and Feldman, in r²SCAN+rVV10 without spin, by our plane-wave PAW DFT code. That relaxed the cell's atoms again at its volume, to 0.003 eV/Å, and found its force constants by perturbation theory, at 500 eV and Γ. They were interpolated to 4×4×4 wavevectors, with the long-ranged forces of the Born charges. A mode's diffusivity sums its couplings to the others by the heat flux, and we gave that sum's delta function a Gaussian's standard deviation of 1.5 meV, which is four spacings of the lower half of the modes. The modes have Bose–Einstein statistics, and the structure is frozen at every temperature. Anharmonicity, the long free paths of sound waves, any electrons' heat and a film's interfaces are left out.", "known_error": "It usually reads low, and it failed its check on films. For about 55 bulk oxide glasses at room temperature, it gave a median 0.8 of the measured value, and 0.65 to 1.1 for eight in ten. About a quarter of those were measured as diffusivities, which we multiplied by our own heat capacities. For 19 oxide and nitride films the median was 0.8 too, but that range was 0.5 to 1.6, and it predicted the changes between one laboratory's films no better than assuming none. In–Zn and In–Ga–Zn oxides read 0.45 to 0.75, and no oxide of Hf or Zr could be checked. Other temperatures are nearly unchecked, and the cold values can be much lower still, as Si₃N₄'s was at 100 K.", "at_300_k_w_per_m_k": 1.14, "along_x_y_and_z_at_300_k_w_per_m_k": [1.22, 1.03, 1.16], "by_temperature_w_per_m_k": {"100 K": 0.517, "150 K": 0.76, "200 K": 0.93, "250 K": 1.05, "300 K": 1.14, "400 K": 1.25, "500 K": 1.31, "600 K": 1.36}}, "dielectric_response": {"method": "Perturbation theory in r²SCAN+rVV10 by our DFT code, on a shifted 2×2×2 mesh, with the ions' part from the harmonic modes at Γ. One soft mode can dominate that part in a cell.", "known_error": "These weren't themselves checked against measurements. In 356 oxide cells both constants were a median 2% above those of a method in VASP, whose static constant erred by about 25% against measured oxides. That one was 1.6 to 1.8 times too high for five of nine films with much La or Zr, and only 0.4 to 0.6 of the four highest measured constants, those of Nb₂O₅, SrTa₂O₆, LaLuO₃ and a bismuth borate.", "electronic_dielectric_constant": 2.91, "static_dielectric_constant": 8.03, "mean_born_charges_e": {"B": 2.02, "Mg": 2.06, "N": -2.13, "O": -1.8, "Si": 3.11}}, "run_times": ["r²SCAN+rVV10 relaxation, perturbation theory with a field and Allen–Feldman sums in our DFT code (98 atoms): 375 s on 16 vCPUs (AMD EPYC)."]}